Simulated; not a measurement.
{"film": "amorphous In–Ga oxide (In:Ga = 1:2)", "defect": "one H in an oxygen vacancy", "method": "Plane-wave PAW DFT in VASP 6.6.1, with the potentials In_d, Ga_d_GW, Zn, O and H, at 450 eV, in a periodic amorphous cell of about 72 metal atoms, made self-consistent at the one k-point (¼, ¼, ¼). Each run begins with a rough one in PBEsol, which in a charged cell gives a BRMIX warning, as it starts from neutral atoms. Every run is a single point at a structure that r²SCAN relaxed in our DFT code, in a cell that a learned potential had quenched. A defect's structure is a minimum from a search about one site. It needn't be the lowest there, nor its charge the stable one. The cell has one defect for about 100 O, and a uniform background cancels any charge. Its O are matched to the perfect film's by the least movement, which also names any vacant site, and a distance from the defect is from the nearest of that site and its H. r²SCAN and LAK are meta-GGAs, and HSE06 is a screened hybrid. A quadrupole coupling, as NMR sees it, is C_Q = eQV_zz/h, where V_zz is the largest principal value in size of the electric field gradient at the nucleus, with the atoms at rest and no spin. η is that tensor's asymmetry, from 0 to 1, and near 1 the sign of C_Q means little. Q is 2.85783 for ²H, −25.58 for ¹⁷O, 772 for ¹¹⁵In, 107 for ⁷¹Ga and 122 for ⁶⁷Zn, in mb (Pyykkö, Mol. Phys. 116, 1328, 2018), the last good to 8%. The cores are frozen, so their polarisation is left out. The atoms described are any H, any hydroxyl's O, the nearest metal to any H on metal and, where electrons are trapped, the nearby metal or pair of metals whose spheres gain most s electrons in r²SCAN. Beside an H, those must also match the metals that hold the electrons in our DFT code. If that leaves no O or no metal, the most changed one is added, which is that within 4 Å whose 1s level the defect moves most, up or down. In, Ga and Zn count as bonded to O within 2.65, 2.35 and 2.5 Å, and to H within 2.45, 2.2 and 2.25, and H to O within 1.3.", "film's_making": "The film is modelled by 8 cubic, periodic and stoichiometric cells of 180 atoms, with no surface and no hydrogen of their own. A learned potential cooled each from a melt, at 10 K/ps from 1,900 to 700 K, at no pressure. r²SCAN relaxed the cells to zero pressure, though a cube keeps a shear stress of about 1 GPa, and aged them: it put a vacancy (neutral, and +2) or a proton at each O, or a hydride beside each metal atom, relaxed, undid that and relaxed again, and kept any form that was over 0.04 eV lower with no O–O or metal–metal bond. A wider search can still find lower ones. A sputtered or ALD film isn't made so, and its structure may differ.", "known_errors": "Against PySCF's r²SCAN with all electrons in 11 small molecules, the gradients at In, Ga and Zn were on average 10 to 12% too small with the usual potentials, and 2 to 4% with semicore ones, which free the next s and p shells. With either they were about 4% too small at O, and 3% too large at H. In four cells of amorphous InGaZnO₄, semicore potentials raised In's by 10%, Ga's by 9% and Zn's by 4%. No value here is corrected for that. In five defects' cells with the usual potentials, a cutoff of 600 eV or four k-points moved an element's in r²SCAN by under 1% on average. No larger cell was tried, and no second code has repeated a film.", "lab_check": "Against seven measured couplings of Zn, Ga and O in crystalline oxides and hydroxides, r²SCAN's median miss was 20%, which misses our bar of 15%, LAK's 20% and HSE06's 18%. r²SCAN's were 20 to 26% too small at three Ga, 43% at the one Zn, and up to 17% too large at three O. With semicore potentials, which we tried afterwards, its median miss was 18%. We found none at In or H, or in a film.", "series": "Quadrupole couplings: single H atoms in oxygen vacancies in amorphous In–Ga oxide (In:Ga = 1:2)", "cell": {"name": "cell 5, site 73", "atoms_with_no_defect": "In24 Ga48 O108", "side_Å": 13.04, "film's_density_g/cm³": 5.82}, "charge": "−1", "hydrogen_is": "H on metal", "metals_about_the_vacant_site_in_the_perfect_film": "In2Ga", "atoms_within_4_Å_of_the_defect_or_described_below,_by_their_numbers_in_this_cell,_xyz_in_Å": "the vacant site: 0.03 -1.28 0.61; H 179: 0.00 0.00 0.00; Ga 40: -0.45 -0.87 -1.20; In 1: -1.08 -1.11 2.14; In 4: 0.91 -2.94 0.98; O 95: -1.36 1.09 1.69; O 96: 2.21 -1.38 1.81; O 129: 2.06 0.84 -1.18; Ga 29: 0.78 2.20 -1.18; O 113: -1.76 -2.26 -1.05; Ga 31: -2.25 1.45 0.04; O 103: -1.85 0.20 -1.94; In 6: 2.57 0.74 0.92; O 98: 0.85 -1.73 -2.10; O 154: -0.96 2.60 -0.67; O 146: 1.38 2.60 0.79; O 116: -3.18 -0.16 0.18; O 119: 0.49 -4.20 -0.84; O 155: 2.83 -2.94 -0.04; O 137: -2.57 -3.03 1.94; O 139: 0.11 -0.65 3.99; In 2: -0.24 2.77 2.15; Ga 48: 1.89 -0.96 3.58; Ga 42: -1.01 -3.73 -1.86; Ga 50: -3.27 -1.14 -1.47; O 123: -0.22 2.15 -3.09; O 157: 0.53 -4.74 2.17; O 166: 2.33 0.90 3.02; O 109: -2.90 -0.69 3.16", "about_this_form": ["Its H is bonded as at charge +1, and metals nearby trap the two further electrons. Except in Ga-rich films with no In, such forms nearly always lie over their site's form at +1 in HSE06, even with the Fermi level at the conduction edge."], "nuclei": [{"nucleus": "²H of atom 179", "is": "an H on metal", "neighbours_(and_how_many_O_each_metal_has)": "Ga at 1.55 Å (3 O); nearest O at 2.43 and 2.52 Å", "C_Q_MHz": {"r²SCAN": 0.077, "LAK": 0.08, "HSE06": 0.078}, "η": {"r²SCAN": 0.04, "LAK": 0.04, "HSE06": 0.04}}, {"nucleus": "¹⁷O of atom 103", "is": "the most changed O within 4 Å", "neighbours_(and_how_many_O_each_metal_has)": "Ga at 1.88 Å (4 O), Ga at 1.92 Å (3 O), Ga at 2.01 Å (5 O)", "from_the_defect_Å": 2.69, "in_the_perfect_film": "Ga at 1.90 Å (4 O), Ga at 1.94 Å (4 O), Ga at 2.16 Å (5 O), Ga at 2.17 Å (5 O)", "moved_from_there_Å": 0.27, "in_the_perfect_film_in_r²SCAN": {"C_Q_MHz": -3.1, "η": 0.88}, "C_Q_MHz": {"r²SCAN": 2.91, "LAK": 2.8, "HSE06": 2.98}, "η": {"r²SCAN": 0.23, "LAK": 0.24, "HSE06": 0.23}}, {"nucleus": "⁷¹Ga of atom 40", "is": "the nearest metal to an H on metal", "neighbours": "O at 1.80, 1.92 and 1.92 Å; H at 1.55 Å; nearest metal Ga at 2.85 Å", "from_the_defect_Å": 1.55, "in_the_perfect_film": "O at 1.79, 1.83, 1.90 and 1.92 Å; nearest metal Ga at 2.88 Å", "moved_from_there_Å": 0.28, "in_the_perfect_film_in_r²SCAN": {"C_Q_MHz": 21.0, "η": 0.52}, "C_Q_MHz": {"r²SCAN": 32.6, "LAK": 32.8, "HSE06": 33.4}, "η": {"r²SCAN": 0.72, "LAK": 0.72, "HSE06": 0.7}}, {"nucleus": "¹¹⁵In of atom 1", "is": "a metal with a share of the trapped electrons", "neighbours": "O at 2.13, 2.24, 2.27 and 2.44 Å; nearest metal In at 2.94 Å", "from_the_defect_Å": 1.9, "in_the_perfect_film": "O at 2.06, 2.09, 2.13, 2.16 and 2.29 Å; nearest metal Ga at 3.04 Å", "moved_from_there_Å": 0.34, "s_electrons_gained_in_r²SCAN": 0.15, "in_the_perfect_film_in_r²SCAN": {"C_Q_MHz": -255, "η": 0.37}, "C_Q_MHz": {"r²SCAN": -358, "LAK": -369, "HSE06": -377}, "η": {"r²SCAN": 0.29, "LAK": 0.28, "HSE06": 0.29}}, {"nucleus": "¹¹⁵In of atom 4", "is": "a metal with a share of the trapped electrons", "neighbours": "O at 2.17, 2.19, 2.20 and 2.25 Å; nearest metal In at 2.94 Å", "from_the_defect_Å": 1.91, "in_the_perfect_film": "O at 2.09, 2.10, 2.10, 2.15 and 2.18 Å; nearest metal Ga at 3.10 Å", "moved_from_there_Å": 0.33, "s_electrons_gained_in_r²SCAN": 0.1, "in_the_perfect_film_in_r²SCAN": {"C_Q_MHz": 178, "η": 0.75}, "C_Q_MHz": {"r²SCAN": 276, "LAK": 278, "HSE06": 288}, "η": {"r²SCAN": 0.47, "LAK": 0.55, "HSE06": 0.5}}], "other_atoms_within_4_Å": {"columns": "the atom (and its neighbours), its distance from the defect in Å, C_Q in MHz in the perfect film in r²SCAN, the same here in r²SCAN, LAK and HSE06, and η here in r²SCAN", "rows": ["O 95 (In2Ga) 2.43 4.27 4.17 4.01 4.36 0.13", "O 96 (In2Ga2, was InGa2) 2.49 3.72 1.63 1.68 1.72 0.69", "O 129 (InGa2) 2.52 5.52 6.08 5.81 6.23 0.38", "Ga 29 (5 O) 2.62 20.6 -21.9 -22.3 -22.8 0.90", "O 113 (Ga3) 2.63 4.93 4.87 4.61 5.01 0.34", "Ga 31 (4 O, was 5 O) 2.68 22.1 29.4 29.7 30.2 0.73", "In 6 (6 O, was 5 O) 2.83 327 278 274 291 0.18", "O 98 (In2Ga) 2.85 5.81 6.01 5.69 6.18 0.58", "O 154 (Ga3) 2.85 4.13 4.75 4.51 4.86 0.71", "O 146 (In3Ga) 3.05 2.55 2.62 2.50 2.74 0.38", "O 116 (Ga3) 3.18 3.29 4.28 4.03 4.44 0.28", "O 119 (In2Ga2, was InGa2) 3.28 4.91 3.90 3.65 4.07 0.55", "O 155 (In2Ga) 3.31 4.99 5.91 5.52 6.18 0.40", "O 137 (InGa2) 3.40 6.50 5.83 5.46 5.99 0.51", "O 139 (In2Ga) 3.44 5.89 5.56 5.19 5.81 0.18", "In 2 (5 O) 3.51 -89 -64 -64 -67 0.43", "Ga 48 (5 O) 3.53 -7.9 -12.8 -13.0 -13.3 0.92", "Ga 42 (4 O) 3.63 -8.0 -8.1 -8.0 -8.4 0.91", "Ga 50 (5 O) 3.76 24.9 21.5 21.7 22.0 0.20", "O 123 (Ga3) 3.77 5.24 5.73 5.49 5.81 0.59", "O 157 (In2Ga) 3.83 6.05 3.64 3.43 3.84 0.18", "O 166 (InGa2) 3.92 5.85 4.92 4.55 5.16 0.59", "O 109 (InGa2) 3.93 4.00 4.60 4.31 4.80 0.55"]}, "run_times": ["r²SCAN ground state, with core levels and field gradients, in VASP, 2 runs (180 atoms): 662 to 745 s each on 16 vCPUs (Intel Xeon).", "LAK ground state, with core levels and field gradients, in VASP (180 atoms): 841 s on 16 vCPUs (AMD EPYC).", "HSE06 ground state, with core levels and field gradients, in VASP (180 atoms): 3,095 s on 16 vCPUs (Intel Xeon)."]}